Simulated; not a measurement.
{"formula": "Ga7Se10", "space_group": "R32", "property": "point defect", "of": {"defect": "P on Se's site", "site": ["Se", "18f", 0.0311, 0.465, 0.393]}, "method": {"name": "r²SCAN+rVV10 supercell at one k-point, searched from several starting structures in PBEsol, corrected for its size, and set against HSE06's band edges", "program": "VASP 6.6.1, with our DFT code for the band edges and the permittivity, and pydefect 0.10.1 for the correction", "known_error": "Twenty-four acceptors' levels were 0.26 eV from measured ones on average, and mostly too deep; formation energies were 0.5 eV off for Schottky and Frenkel pairs, nearly all in halides, and a like calculation of neutral oxygen vacancies was 0.8 eV off."}, "notes": ["Charges from +1 to −1 were calculated, in a supercell of 68 atoms whose images lie 13.3 Å apart. There, at one mean-value k-point, away from Γ, VASP relaxed twelve defect structures with PBEsol, and then, with r²SCAN+rVV10, the best at each charge that the defect held. A relaxation stops, often at its first step in the second functional, once it is predicted to gain under 4 meV more in the first or 8 meV in the second, and that gain is counted. One that runs out of steps may have up to 50 meV left. The size correction (after Kumagai and Oba) uses a static permittivity of 9.0 to 11.2 by axis. Of three sites it is on the one that is lowest at a charge of −1, by 0.10 and 0.89 eV in PBEsol. Its other charges were started only there, and on another site its levels may differ. Of the five sites that Se has, only three were calculated.", "The remaining notes are on the crystal's structure and ground state.", "The gap in r²SCAN+rVV10 is typically 20 to 30% too narrow, by our tests."], "caution": "Some of these results are doubtful; see the notes after them.", "structure": {"cell": {"a": 13.298, "c": 16.694}, "sites": [["Ga", "6c", 0, 0, 0.0733], ["Ga", "18f", 0.0047, 0.4179, 0.7494], ["Ga", "18f", 0.0794, 0.1938, 0.2713], ["Se", "6c", 0, 0, 0.3306], ["Se", "9d", 0.5861, 0, 0], ["Se", "9e", 0.1749, 0, 0.5], ["Se", "18f", 0.0311, 0.465, 0.393], ["Se", "18f", 0.0557, 0.8648, 0.1311]], "relaxed_in": "r²SCAN+rVV10", "starting_structure": "a guess, made by putting other elements into another crystal's structure, and relaxing or resizing it with learned potentials"}, "values": {"host_band_gap_eV": 2.55, "stable_charges": [1, 0, -1], "transition_levels": [{"charges": "+1/0", "above_valence_band_eV": null, "below_conduction_band_eV": null}, {"charges": "0/-1", "above_valence_band_eV": null, "below_conduction_band_eV": null}], "formation_energy_with_fermi_level_at_valence_band_top_eV": {"+1": 0.87, "0": null, "-1": 1.88}, "formation_energy_with_fermi_level_in_mid_gap_eV": 0.61, "growth_for_these_energies": {"favours_the_defect": "most", "chemical_potentials_from_elements_at_0_K_eV": {"P": -0.44, "Se": -0.77}, "in_equilibrium_with": ["solid GaSe from the Materials Project", "solid GaP from the Materials Project"]}, "unpaired_electrons": {"+1": 0, "0": 1, "-1": 0}}, "ground_state": {"method": "r²SCAN+rVV10", "program": "our DFT code", "energy_above_hull_meV_per_atom": 3, "magnetic_order": "none"}, "notes_on_the_results": {"notes": ["Aligned by the mean electrostatic potential, HSE06's valence-band top lies 0.31 eV below r²SCAN+rVV10's, and its conduction-band bottom 0.25 eV above r²SCAN+rVV10's, whose gap is 1.99 eV with the supercell's settings. Unless it is said below, a deep level stays put while those edges move, so its depth changes by that edge's shift.", "At a charge of −1, it has 3 Ga at 2.33 Å, where Se had 3 Ga at 2.46 Å. At a charge of 0, with one unpaired electron and 88% of the atoms' spin on three Se, it has 3 Ga at 2.31 to 2.34 Å, where Se had 3 Ga at 2.46 Å. At a charge of +1, it has 3 Ga at 2.31 to 2.35 Å, where Se had 3 Ga at 2.46 Å, and 2 Se atoms have moved 1.3 Å off their sites.", "These energies put the crystal 3 meV per atom above its competing phases of other formulas, which is within the functional's error, so it is taken as level with them, which narrows the chemical potentials' range or fixes them.", "At a charge of 0 the defect can capture an electron from the conduction-band bottom, which frees 2.03 eV. Its luminescence isn't settled, since its level (0/−1) turns on whether one of its orbitals moves with a band edge, which is in doubt, so these numbers are only for information. The atoms then move, by 8.6 amu^½ Å in mass-weighted distance, and give 0.69 eV to phonons, so the emission peaks at 1.34 eV. Of that relaxation, 0.08 eV is the correction for the cell's size, mostly for the ions' polarisation beyond it. The motion and its forces are only those within the cell. By the forces that set off that motion, the phonons' mean energy is 15 meV, and so the Huang–Rhys factor is 45. That makes the band 0.24 eV wide at half its height in the cold, and 0.45 eV at 300 K. The two states' parabolas cross 0.65 eV up, which is the classical barrier to capture without light. Any error in HSE06's gap passes into these energies.", "These numbers aren't settled, and are only for information. With the Fermi level at the valence-band top, the formation energy came out at 1.36 eV at a charge of 0. Counted from the valence-band top, the runs put the level (+1/0) at 0.49 eV and the level (0/−1) at 0.52 eV.", "With the Fermi level less than 0.67 eV below the conduction-band bottom its energy is below zero, so it would form until it had pushed the Fermi level back.", "The energy at a charge of 0 and the levels beside it aren't settled, since they turn on whether one of its orbitals shifts with a band edge from r²SCAN to HSE06. Only the nearest neighbours are listed, so longer bonds may be left out. HSE06 often makes so wide a gap too narrow, by a few tenths of an eV or, in the widest, by over 2 eV, so levels may lie further from one edge or both than is given, and one just inside the true gap may be missed. The edges' error also passes into the formation energies of charged states, and of those with a shallow or localised carrier."]}, "run_times": {"this_property": ["Our DFT code, r²SCAN single point (34 atoms, 3×3×3 k-mesh): 56 s on 4 vCPUs (AMD EPYC).", "Our DFT code, r²SCAN single point (34 atoms, 54 k-points): 32 s on 16 vCPUs (AMD EPYC).", "Our DFT code, r²SCAN single point with band energies, 2 runs (34 atoms, 3×3×3 k-mesh): 30 s (bands at 11 k-points) and 41 s (bands at 25 k-points) on 16 vCPUs (AMD EPYC).", "Our DFT code, HSE06 single point with band energies (34 atoms, 2×2×2 k-mesh, bands at 3 k-points): 4.3 min on 32 vCPUs (AMD EPYC).", "Our DFT code, r²SCAN single point with band energies (34 atoms, 3×3×3 k-mesh, bands at 4 k-points): 23 s on 16 vCPUs (AMD EPYC).", "Our DFT code, r²SCAN DFPT Γ-point phonons, permittivity and Born charges with their ground state (34 atoms, 3×3×3 k-mesh, further k-points of its own for the field's response): 6.1 min on 16 vCPUs (AMD EPYC).", "pydefect, finite-size charge corrections, 13 runs: 2 to 3 s each on 4 vCPUs, summing to 27 s.", "Its runs, timed or not, include those on the perfect crystal, and any on an element, but not those behind its hull of competing phases."]}}